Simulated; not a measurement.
{"formula": "In2Sn2Se5", "space_group": "C2/m", "property": "spin–orbit splittings at the band edges", "method": {"name": "r²SCAN with spin–orbit coupling", "program": "dft", "known_error": "In our tests on 11 semiconductors with no atom heavier than tellurium, r²SCAN's split-off energies were typically 5% under the measured ones (in Carrier and Wei, arXiv:cond-mat/0403409), while its gaps are usually too narrow, and its spin splittings have had only one test against measurement (Sakano et al., arXiv:1205.3005)."}, "notes": ["The bands, and so the gap, were made self-consistent with spin–orbit coupling, with no atom moved.", "The crystal has an inversion, which with time reversal keeps every level twofold, so no band's spins are split.", "Coordinates of k are in the reciprocal axes of the conventional cell."], "caution": "The crystal's structure or ground state is in some doubt; see the notes after the results.", "structure": {"cell": {"a": 14.413, "b": 4.159, "c": 10.841, "beta": 122.74}, "sites": [["In", "4i", 0.2185, 0, 0.6082], ["Sn", "4i", 0.4076, 0, 0.0835], ["Se", "2a", 0, 0, 0], ["Se", "4i", 0.1993, 0, 0.8248], ["Se", "4i", 0.3865, 0, 0.5702]], "relaxed_in": "r²SCAN+rVV10", "starting_structure": "a calculated one from the Alexandria database"}, "values": {"r²SCAN_gap_without_the_coupling_eV": 0.29, "r²SCAN_gap_with_the_coupling_eV": 0.28, "valence_top_at": "Γ", "conduction_bottom_at": "zone-boundary point k = (0.5, 0.5, −0.5)", "valence_spin_splitting_meV": 0, "valence_spin_splitting_coefficient_α_eV_Å": 0, "conduction_spin_splitting_meV": 0, "conduction_spin_splitting_coefficient_α_eV_Å": 0}, "ground_state": {"method": "r²SCAN+rVV10", "program": "dft", "energy_above_hull_meV_per_atom": 116, "magnetic_order": "none"}, "notes_on_the_results": {"notes": ["Without the coupling, neither edge is a threefold level that lies clear of the other bands, so no split-off energy is given.", "The remaining notes are on the crystal's structure and ground state.", "In r²SCAN+rVV10, a gap as narrow as this crystal's is often half the real one, or less."]}, "run_times": {"this_property": ["r²SCAN single point, 2 runs (9 atoms): 11 s (36 k-points) and 24 s (144 k-points) on 4 vCPUs (Intel Xeon).", "r²SCAN single point with band energies (9 atoms, 108 k-points, bands at 140 k-points): 11 s on 16 vCPUs (AMD EPYC).", "r²SCAN single point with band energies (9 atoms, 108 k-points, bands at 37 k-points): 32 s on 4 vCPUs (Intel Xeon).", "r²SCAN+SOC single point with band energies (9 atoms, 81 k-points, with a search for the band edges over many further k-points): 15 s on 16 vCPUs (AMD EPYC).", "Together these used 11 vCPU-minutes."]}}